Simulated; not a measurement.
{"formula": "CaLa2C", "space_group": "P-3m1", "property": "surface energy and work function", "of": {"face": "(1 0 -1 0)", "termination": "La, with CaC at 1.10 Å beneath it as cut"}, "method": {"name": "r²SCAN on a slab", "program": "dft", "known_error": "In our r²SCAN tests, work functions were 0.2 eV too low on average and up to 0.7 (37 faces of 16 crystals), and five elements' mean surface energies within 21% of measurement; compounds' are untested."}, "notes": ["The surface stress is rough: in our test on one face of a metal, it went from 0.8 to 1.9 N/m with the mesh and the thickness.", "The cut breaks 15.5 La–La (3.62 to 3.80 Å), 5.2 Ca–Ca (3.80 Å), 5.2 Ca–La (4.26 Å) and 5.2 La–C (2.62 Å) bonds per nm², for the two new faces together.", "The slab is bare and stoichiometric. A learned potential (PET-OMat) chose its cut and starting positions, from which r²SCAN relaxed it. A reconstruction may have been missed, and no other thickness was tried."], "values": {"surface_energy_J_per_m2": 0.69, "work_function_eV": 2.53, "tensile_surface_stress_averaged_over_directions_N_per_m": 0.6, "outer_atoms_move_out_from_slab_middle_A": {"La": -0.13}}, "structure": {"cell": {"a": 3.798, "c": 10.194}, "sites": [["Ca", "1a", 0, 0, 0], ["La", "2d", "1/3", "2/3", 0.3587], ["C", "1b", 0, 0, 0.5]], "relaxed_in": "r²SCAN", "starting_structure": "a calculated one from the Alexandria database", "slab": {"atoms": 20, "thickness_A": 16.4, "surface_cell": {"a": 3.8, "b": 10.19, "gamma": 90.0}}}, "ground_state": {"method": "r²SCAN", "program": "dft", "energy_above_hull_meV_per_atom": 25, "magnetic_order": "none"}, "run_times": {"this_property": ["The learned potential PET-OMat, first guess at the structure, which DFT may not use (4 atoms): 8 s on 4 vCPUs (Intel Xeon).", "The learned potential PET-OMat, screening and relaxations of candidate slabs, 3 runs (at most 112 atoms): from 21 s (1 face) to 99 s (13 faces) on 16 vCPUs (AMD EPYC), summing to 2.8 min.", "r²SCAN relaxation in a fixed cell, 2 runs (cell with vacuum): 35 s (8 atoms, 100 k-points, 4 steps) and 7.9 min (20 atoms, 40 k-points, 6 steps) on 4 vCPUs.", "r²SCAN single point, 4 runs: from 12 s (4 atoms, 1,575 k-points) to 6.3 min (20 atoms, 90 k-points, cell with vacuum) on 4 vCPUs, summing to 9.9 min.", "r²SCAN relaxation in a fixed cell, 2 runs (cell with vacuum): 69 s (20 atoms, 40 k-points, 5 steps) and 2.5 min (40 atoms, 20 k-points, 6 steps) on 16 vCPUs.", "r²SCAN single point, 3 runs: from 48 s (20 atoms, 75 k-points, cell with vacuum) to 2.0 min (40 atoms, 45 k-points, cell with vacuum) on 16 vCPUs, summing to 3.9 min.", "r²SCAN single point (4 atoms, 1,575 k-points): 87 s on 4 vCPUs (Intel Xeon).", "Together these used 4.1 vCPU-hours.", "These runs were for 4 cuts of its faces together."]}}